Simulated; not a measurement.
{"formula": "Ca5Sb2As2", "space_group": "Cmce", "property": "surface energy and band edges", "of": {"face": "(1 0 0)", "termination": "As, with 2 Ca at 0.71 Å beneath it as cut"}, "method": {"name": "r²SCAN+rVV10 on a slab, with HSE06 for the band edges that are marked so", "program": "dft", "known_error": "In our tests on ten faces, ionisation energies were on average 0.4 eV off in HSE06 and 0.8 in r²SCAN, and up to 1.1 and 1.7 too low (MgO), and seven faces' affinities 0.3 and 0.4 eV off on average, and up to 0.9 and 1.2; the surface energy is untested."}, "notes": ["The cut breaks 12.7 Ca–As (2.99 Å) bonds per nm², for the two new faces together.", "The slab is bare and stoichiometric. A learned potential (PET-OMat) chose its cut and starting positions, from which r²SCAN+rVV10 relaxed it, with its middle held. A reconstruction may have been missed.", "The values leave out spin–orbit coupling."], "caution": "The crystal's structure or ground state is in some doubt; see the notes after the results.", "structure": {"cell": {"a": 15.677, "b": 7.915, "c": 7.961}, "sites": [["Ca", "4a", 0, 0, 0], ["Ca", "16g", 0.1527, 0.171, 0.3383], ["Sb", "8f", 0, 0.1252, 0.626], ["As", "8d", 0.198, 0, 0]], "relaxed_in": "r²SCAN+rVV10", "starting_structure": "a guess, made by putting other elements into another crystal's structure, and relaxing or resizing it with learned potentials", "slab": {"atoms": 54, "thickness_A": 23.5, "surface_cell": {"a": 7.92, "b": 7.96, "gamma": 90.0}}}, "values": {"surface_energy_J_per_m2": 0.86, "ionisation_energy_eV": 4.51, "electron_affinity_eV": 4.07, "ionisation_energy_hse06_eV": 4.6, "electron_affinity_hse06_eV": 3.86, "gap_at_face_eV": 0.44, "tensile_surface_stress_averaged_over_directions_N_per_m": 0.3, "outer_atoms_move_out_from_slab_middle_A": {"As": -0.1}}, "ground_state": {"method": "r²SCAN+rVV10", "program": "dft", "energy_above_hull_meV_per_atom": 0, "magnetic_order": "none"}, "notes_on_the_results": {"notes": ["The remaining notes are on the crystal's structure and ground state.", "In r²SCAN+rVV10, a gap as narrow as this crystal's is often half the real one, or less."]}, "run_times": {"this_property": ["The learned potential PET-OMat, first guess at the structure, which DFT may not use (18 atoms): 10 s on 4 vCPUs (AMD EPYC).", "The learned potential PET-OMat, screening and relaxations of candidate slabs, 3 runs (at most 128 atoms): from 47 s (1 face) to 8.1 min (13 faces) on 16 vCPUs, summing to 10 min.", "r²SCAN+rVV10 relaxation in a fixed cell, 7 runs (cell with vacuum): from 37 s (36 atoms, 9 k-points, 4 steps) to 14 min (108 atoms, 15 k-points, 6 steps) on 16 vCPUs (Intel Xeon), summing to 25 min.", "r²SCAN+rVV10 single point, 12 runs: from 8 s (36 atoms, 9 k-points, cell with vacuum) to 10 min (108 atoms, 28 k-points, cell with vacuum) on 16 vCPUs, summing to 27 min.", "r²SCAN+rVV10 single point with band energies, 2 runs (54 atoms, 16 k-points, cell with vacuum): 83 s (bands at 16 k-points) and 2.9 min (bands at 13 k-points) on 16 vCPUs (Intel Xeon).", "r²SCAN+rVV10 single point with band energies (18 atoms, 36 k-points, bands at 1 k-point): 44 s on 4 vCPUs (Intel Xeon).", "HSE06 single point with band energies (18 atoms, 36 k-points, bands at 4 k-points): 36 s on 32 vCPUs (Intel Xeon).", "HSE06 single point, 3 runs (cell with vacuum): from 3.2 min (36 atoms, 9 k-points) to 26 min (72 atoms, 6 k-points) on 16 vCPUs (Intel Xeon), summing to 33 min.", "Together these used 27 vCPU-hours.", "These runs were for 3 cuts of its faces together."]}}